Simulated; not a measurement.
{"material": "amorphous La₀.₇Sr₀.₃O₁.₃₅ on GaN", "family": "amorphous insulators on GaN and silicon carbide", "design": {"channel": "GaN", "host": "La", "guest": "Sr", "share": 0.3, "nitrogen": 0}, "what": "one periodic stack of amorphous La₀.₇Sr₀.₃O₁.₃₅ and GaN(0001), with two interfaces", "formula": "Ga120La28Sr12H18N120O63", "method": "Quenched from the melt with the learned potential PET-MAD, and partly relaxed in r²SCAN with the channel's inner planes held. The barriers use this stack's line-up, HSE06 edges for the channel, and dielectric-dependent PBE0 edges for the vibrating glass. The channel is two mirrored halves, whose backs are capped with hydrogen and face each other across a gap.", "check_against_measurements": {"summary": "Barriers for holes were compared with 18 photoemission values from three groups, mostly of simple oxides on GaN. A change of insulator within one group's values was 0.63 eV off, against 1.03 eV for predicting no change, but among the metal oxides alone it was hardly better than predicting no change. Barriers for electrons failed the same check (1.6 eV off, no better than no change), and oxynitrides, the interface's own dipole and the other properties are unchecked.", "properties": {"barrier for holes": {"bar": "missed, with an error in a change of 0.63 eV, where 0.5 was allowed and predicting no change gives 1.03", "least_change_taken_as_resolved": "0.65 eV"}}, "failed": {"barrier for electrons": "an error in a change of 1.63 eV, against a bar of 0.50 and 1.60 for predicting no change"}}, "known_limit": "Against 12 measured cases on GaN and SiC, ten of this method's conduction edges were within about 0.8 eV, as often high as low. MgO's was about 3 eV too low, and that of an oxide of Al and Ti 1.5 eV too high. So a change in the barrier for electrons between insulators was no better than predicting none.", "caveats": ["By our own rule, a cell is partly crystallised if its cations' strongest Bragg peak is over half a perfect crystal's. Glassy ones have 0.15 to 0.4 of it, and some lie between.", "The hybrid's gaps of these glasses can miss those of real films by about 2 eV either way. Silica's is 9.9 eV against a measured 8.9 (Afanas'ev and Stesmans, 2000), and MgO's barriers on GaN are 2.3 eV for holes and 0.1 for electrons, against a measured 1.2 and 2.8 (Supardan and colleagues, 2019)."], "caution": "Some of these results are doubtful; see the notes after them.", "against_photoemission": "This very pair wasn't compared. In the check's La₂O₃ on GaN, the barrier for holes is 0.97 eV below one group's measured value. This design may miss by another amount.", "quench_ps": 13.8, "partly_crystallised": false, "strongest_bragg_peak_of_the_cations": 0.31, "barriers_ev": {"electrons": 1.581, "holes": 0.025}, "r2scan_gap_at_one_k_point_ev": 1.77, "largest_force_left_ev_angstrom": 0.126, "structure_from_learned_potential": {"lattice_angstrom": [[9.567, 5.524, 0.0], [-9.567, 5.524, 0.0], [0.0, 0.0, 49.693]], "sites_fractional": [["Ga", 0.0063, 0.5201, 0.562], ["Ga", 0.154, 0.8167, 0.5613], ["Ga", 0.0048, 0.0035, 0.566], ["Ga", 0.1673, 0.336, 0.5575], ["Ga", 0.3269, 0.6596, 0.5639], ["Ga", 0.3405, 0.1692, 0.5665], ["Ga", 0.5039, 0.5043, 0.5668], ["Ga", 0.6772, 0.8354, 0.565], ["Ga", 0.4961, 0.9942, 0.5699], ["Ga", 0.6705, 0.3454, 0.5657], ["Ga", 0.8473, 0.666, 0.56], ["Ga", 0.8307, 0.1679, 0.5688], ["N", 0.1748, 0.668, 0.5476], ["N", 0.3281, 0.9922, 0.5542], ["N", 0.171, 0.1693, 0.5524], ["N", 0.3377, 0.4998, 0.551], ["N", 0.5025, 0.8301, 0.5541], ["N", 0.5015, 0.3376, 0.5523], ["N", 0.6749, 0.6658, 0.5524], ["N", 0.8398, 0.0084, 0.5527], ["N", 0.6624, 0.1674, 0.5552], ["N", 0.8346, 0.4971, 0.5486], ["N", 0.0015, 0.841, 0.5499], ["N", 0.9991, 0.3404, 0.5544], ["Ga", 0.1681, 0.6669, 0.5098], ["Ga", 0.3341, 0.9994, 0.5134], ["Ga", 0.1675, 0.1647, 0.512], ["Ga", 0.3362, 0.5019, 0.5114], ["Ga", 0.5005, 0.834, 0.5136], ["Ga", 0.5004, 0.3343, 0.513], ["Ga", 0.6668, 0.6663, 0.5124], ["Ga", 0.8343, 0.0014, 0.5131], ["Ga", 0.6654, 0.1663, 0.5142], ["Ga", 0.8323, 0.4985, 0.5104], ["Ga", 0.0004, 0.8351, 0.5109], ["Ga", 0.9971, 0.3333, 0.5122], ["N", 0.0, 0.5, 0.4995], ["N", 0.1667, 0.8333, 0.4995], ["N", 0.0, 0.0, 0.4995], ["N", 0.1667, 0.3333, 0.4995], ["N", 0.3333, 0.6667, 0.4995], ["N", 0.3333, 0.1667, 0.4995], ["N", 0.5, 0.5, 0.4995], ["N", 0.6667, 0.8333, 0.4995], ["N", 0.5, 0.0, 0.4995], ["N", 0.6667, 0.3333, 0.4995], ["N", 0.8333, 0.6667, 0.4995], ["N", 0.8333, 0.1667, 0.4995], ["Ga", 0.0, 0.5, 0.4601], ["Ga", 0.1667, 0.8333, 0.4601], ["Ga", 0.0, 0.0, 0.4601], ["Ga", 0.1667, 0.3333, 0.4601], ["Ga", 0.3333, 0.6667, 0.4601], ["Ga", 0.3333, 0.1667, 0.4601], ["Ga", 0.5, 0.5, 0.4601], ["Ga", 0.6667, 0.8333, 0.4601], ["Ga", 0.5, 0.0, 0.4601], ["Ga", 0.6667, 0.3333, 0.4601], ["Ga", 0.8333, 0.6667, 0.4601], ["Ga", 0.8333, 0.1667, 0.4601], ["N", 0.1667, 0.6667, 0.4472], ["N", 0.3333, 1.0, 0.4472], ["N", 0.1667, 0.1667, 0.4472], ["N", 0.3333, 0.5, 0.4472], ["N", 0.5, 0.8333, 0.4472], ["N", 0.5, 0.3333, 0.4472], ["N", 0.6667, 0.6667, 0.4472], ["N", 0.8333, 1.0, 0.4472], ["N", 0.6667, 0.1667, 0.4472], ["N", 0.8333, 0.5, 0.4472], ["N", 0.0, 0.8333, 0.4472], ["N", 1.0, 0.3333, 0.4472], ["Ga", 0.1667, 0.6667, 0.4078], ["Ga", 0.3333, 1.0, 0.4078], ["Ga", 0.1667, 0.1667, 0.4078], ["Ga", 0.3333, 0.5, 0.4078], ["Ga", 0.5, 0.8333, 0.4078], ["Ga", 0.5, 0.3333, 0.4078], ["Ga", 0.6667, 0.6667, 0.4078], ["Ga", 0.8333, 1.0, 0.4078], ["Ga", 0.6667, 0.1667, 0.4078], ["Ga", 0.8333, 0.5, 0.4078], ["Ga", 0.0, 0.8333, 0.4078], ["Ga", 1.0, 0.3333, 0.4078], ["N", 0.0, 0.5, 0.3949], ["N", 0.1667, 0.8333, 0.3949], ["N", 0.0, 0.0, 0.3949], ["N", 0.1667, 0.3333, 0.3949], ["N", 0.3333, 0.6667, 0.3949], ["N", 0.3333, 0.1667, 0.3949], ["N", 0.5, 0.5, 0.3949], ["N", 0.6667, 0.8333, 0.3949], ["N", 0.5, 0.0, 0.3949], ["N", 0.6667, 0.3333, 0.3949], ["N", 0.8333, 0.6667, 0.3949], ["N", 0.8333, 0.1667, 0.3949], ["Ga", 0.0, 0.5, 0.3556], ["Ga", 0.1667, 0.8333, 0.3556], ["Ga", 0.0, 0.0, 0.3556], ["Ga", 0.1667, 0.3333, 0.3556], ["Ga", 0.3333, 0.6667, 0.3556], ["Ga", 0.3333, 0.1667, 0.3556], ["Ga", 0.5, 0.5, 0.3556], ["Ga", 0.6667, 0.8333, 0.3556], ["Ga", 0.5, 0.0, 0.3556], ["Ga", 0.6667, 0.3333, 0.3556], ["Ga", 0.8333, 0.6667, 0.3556], ["Ga", 0.8333, 0.1667, 0.3556], ["N", 0.1667, 0.6667, 0.3427], ["N", 0.3333, 1.0, 0.3427], ["N", 0.1667, 0.1667, 0.3427], ["N", 0.3333, 0.5, 0.3427], ["N", 0.5, 0.8333, 0.3427], ["N", 0.5, 0.3333, 0.3427], ["N", 0.6667, 0.6667, 0.3427], ["N", 0.8333, 1.0, 0.3427], ["N", 0.6667, 0.1667, 0.3427], ["N", 0.8333, 0.5, 0.3427], ["N", 0.0, 0.8333, 0.3427], ["N", 1.0, 0.3333, 0.3427], ["H", 0.3333, 1.0, 0.3222], ["H", 0.1667, 0.1667, 0.3222], ["H", 0.3333, 0.5, 0.3222], ["H", 0.5, 0.8333, 0.3222], ["H", 0.6667, 0.6667, 0.3222], ["H", 0.6667, 0.1667, 0.3222], ["H", 0.8333, 0.5, 0.3222], ["H", 0.0, 0.8333, 0.3222], ["H", 1.0, 0.3333, 0.3222], ["Ga", 0.9976, 0.4981, 0.0067], ["Ga", 0.1701, 0.8311, 0.9988], ["Ga", 0.0004, 0.0016, 0.0107], ["Ga", 0.1639, 0.336, 0.9982], ["Ga", 0.338, 0.6631, 0.9971], ["Ga", 0.329, 0.1633, 0.9983], ["Ga", 0.4984, 0.4928, 0.9973], ["Ga", 0.6633, 0.8261, 0.0096], ["Ga", 0.5033, 0.9979, 0.999], ["Ga", 0.6631, 0.3261, 0.9976], ["Ga", 0.8338, 0.6782, 1.0], ["Ga", 0.8305, 0.1561, 0.9983], ["N", 0.1692, 0.6635, 0.0123], ["N", 0.3349, 0.9977, 0.0119], ["N", 0.166, 0.1711, 0.0134], ["N", 0.3342, 0.4974, 0.0119], ["N", 0.498, 0.8303, 0.0137], ["N", 0.4982, 0.3271, 0.0121], ["N", 0.6616, 0.6585, 0.0143], ["N", 0.8299, 0.9945, 0.0159], ["N", 0.6701, 0.1648, 0.0123], ["N", 0.831, 0.5042, 0.0111], ["N", 0.0048, 0.8349, 0.0142], ["N", 0.9936, 0.3279, 0.0128], ["Ga", 0.1693, 0.668, 0.0524], ["Ga", 0.334, 0.0006, 0.0514], ["Ga", 0.1711, 0.1712, 0.0532], ["Ga", 0.3345, 0.5005, 0.0511], ["Ga", 0.4967, 0.8332, 0.0532], ["Ga", 0.4999, 0.3326, 0.0513], ["Ga", 0.6651, 0.6624, 0.0536], ["Ga", 0.8322, 0.0013, 0.0552], ["Ga", 0.6669, 0.1668, 0.0515], ["Ga", 0.8306, 0.4993, 0.0522], ["Ga", 0.001, 0.8307, 0.0536], ["Ga", 0.9997, 0.3309, 0.0526], ["N", 0.0, 0.5, 0.0651], ["N", 0.1667, 0.8333, 0.0651], ["N", 0.0, 0.0, 0.0651], ["N", 0.1667, 0.3333, 0.0651], ["N", 0.3333, 0.6667, 0.0651], ["N", 0.3333, 0.1667, 0.0651], ["N", 0.5, 0.5, 0.0651], ["N", 0.6667, 0.8333, 0.0651], ["N", 0.5, 0.0, 0.0651], ["N", 0.6667, 0.3333, 0.0651], ["N", 0.8333, 0.6667, 0.0651], ["N", 0.8333, 0.1667, 0.0651], ["Ga", 0.0, 0.5, 0.1045], ["Ga", 0.1667, 0.8333, 0.1045], ["Ga", 0.0, 0.0, 0.1045], ["Ga", 0.1667, 0.3333, 0.1045], ["Ga", 0.3333, 0.6667, 0.1045], ["Ga", 0.3333, 0.1667, 0.1045], ["Ga", 0.5, 0.5, 0.1045], ["Ga", 0.6667, 0.8333, 0.1045], ["Ga", 0.5, 0.0, 0.1045], ["Ga", 0.6667, 0.3333, 0.1045], ["Ga", 0.8333, 0.6667, 0.1045], ["Ga", 0.8333, 0.1667, 0.1045], ["N", 0.1667, 0.6667, 0.1174], ["N", 0.3333, 1.0, 0.1174], ["N", 0.1667, 0.1667, 0.1174], ["N", 0.3333, 0.5, 0.1174], ["N", 0.5, 0.8333, 0.1174], ["N", 0.5, 0.3333, 0.1174], ["N", 0.6667, 0.6667, 0.1174], ["N", 0.8333, 1.0, 0.1174], ["N", 0.6667, 0.1667, 0.1174], ["N", 0.8333, 0.5, 0.1174], ["N", 0.0, 0.8333, 0.1174], ["N", 1.0, 0.3333, 0.1174], ["Ga", 0.1667, 0.6667, 0.1568], ["Ga", 0.3333, 1.0, 0.1568], ["Ga", 0.1667, 0.1667, 0.1568], ["Ga", 0.3333, 0.5, 0.1568], ["Ga", 0.5, 0.8333, 0.1568], ["Ga", 0.5, 0.3333, 0.1568], ["Ga", 0.6667, 0.6667, 0.1568], ["Ga", 0.8333, 1.0, 0.1568], ["Ga", 0.6667, 0.1667, 0.1568], ["Ga", 0.8333, 0.5, 0.1568], ["Ga", 0.0, 0.8333, 0.1568], ["Ga", 1.0, 0.3333, 0.1568], ["N", 0.0, 0.5, 0.1697], ["N", 0.1667, 0.8333, 0.1697], ["N", 0.0, 0.0, 0.1697], ["N", 0.1667, 0.3333, 0.1697], ["N", 0.3333, 0.6667, 0.1697], ["N", 0.3333, 0.1667, 0.1697], ["N", 0.5, 0.5, 0.1697], ["N", 0.6667, 0.8333, 0.1697], ["N", 0.5, 0.0, 0.1697], ["N", 0.6667, 0.3333, 0.1697], ["N", 0.8333, 0.6667, 0.1697], ["N", 0.8333, 0.1667, 0.1697], ["Ga", 0.0, 0.5, 0.2091], ["Ga", 0.1667, 0.8333, 0.2091], ["Ga", 0.0, 0.0, 0.2091], ["Ga", 0.1667, 0.3333, 0.2091], ["Ga", 0.3333, 0.6667, 0.2091], ["Ga", 0.3333, 0.1667, 0.2091], ["Ga", 0.5, 0.5, 0.2091], ["Ga", 0.6667, 0.8333, 0.2091], ["Ga", 0.5, 0.0, 0.2091], ["Ga", 0.6667, 0.3333, 0.2091], ["Ga", 0.8333, 0.6667, 0.2091], ["Ga", 0.8333, 0.1667, 0.2091], ["N", 0.1667, 0.6667, 0.2219], ["N", 0.3333, 1.0, 0.2219], ["N", 0.1667, 0.1667, 0.2219], ["N", 0.3333, 0.5, 0.2219], ["N", 0.5, 0.8333, 0.2219], ["N", 0.5, 0.3333, 0.2219], ["N", 0.6667, 0.6667, 0.2219], ["N", 0.8333, 1.0, 0.2219], ["N", 0.6667, 0.1667, 0.2219], ["N", 0.8333, 0.5, 0.2219], ["N", 0.0, 0.8333, 0.2219], ["N", 1.0, 0.3333, 0.2219], ["H", 0.3333, 1.0, 0.2425], ["H", 0.1667, 0.1667, 0.2425], ["H", 0.3333, 0.5, 0.2425], ["H", 0.5, 0.8333, 0.2425], ["H", 0.6667, 0.6667, 0.2425], ["H", 0.6667, 0.1667, 0.2425], ["H", 0.8333, 0.5, 0.2425], ["H", 0.0, 0.8333, 0.2425], ["H", 1.0, 0.3333, 0.2425], ["La", 0.4204, 0.8996, 0.8685], ["O", 0.0279, 0.9967, 0.6026], ["Sr", 0.2846, 0.63, 0.8068], ["La", 0.8457, 0.6481, 0.8762], ["O", 0.6731, 0.3235, 0.9611], ["La", 0.4211, 0.5286, 0.7539], ["O", 0.3754, 0.2146, 0.9], ["O", 0.3611, 0.6875, 0.9613], ["O", 0.6087, 0.5071, 0.901], ["O", 0.6045, 0.3099, 0.8125], ["O", 0.3987, 0.0874, 0.7624], ["O", 0.2618, 0.6158, 0.5989], ["Sr", 0.0764, 0.8644, 0.8176], ["O", 0.7726, 0.0688, 0.911], ["La", 0.5436, 0.4289, 0.6985], ["O", 0.0417, 0.3526, 0.7139], ["O", 0.5765, 0.4269, 0.6535], ["Sr", 0.8019, 0.2738, 0.8258], ["O", 0.1448, 0.3474, 0.9625], ["O", 0.1043, 0.6692, 0.7025], ["O", 0.6603, 0.3246, 0.7111], ["La", 0.067, 0.5785, 0.6303], ["O", 0.8306, 0.1645, 0.606], ["O", 0.3465, 0.0637, 0.8489], ["O", 0.8257, 0.1736, 0.7807], ["O", 0.2888, 0.147, 0.9626], ["La", 0.4681, 0.7529, 0.6231], ["La", 0.3175, 0.351, 0.9315], ["La", 0.1653, 0.0125, 0.8826], ["O", 0.3611, 0.1748, 0.6026], ["La", 0.2569, 0.5766, 0.6932], ["Sr", 0.4559, 0.046, 0.8068], ["La", 0.8903, 0.4434, 0.6994], ["O", 0.3274, 0.6769, 0.8544], ["O", 0.0907, 0.1424, 0.9206], ["La", 0.6268, 0.5557, 0.8103], ["O", 0.9012, 0.4809, 0.7519], ["La", 0.1687, 0.2548, 0.8232], ["O", 0.2038, 0.0642, 0.666], ["La", 0.0309, 0.373, 0.7603], ["O", 0.5383, 0.808, 0.8974], ["O", 0.5013, 0.5376, 0.6033], ["La", 0.8594, 0.6804, 0.7502], ["O", 0.0697, 0.3954, 0.8268], ["La", 0.7198, 0.609, 0.6271], ["O", 0.8288, 0.7365, 0.9657], ["La", 0.2026, 0.6879, 0.9311], ["La", 0.6308, 0.8941, 0.9389], ["O", 0.3182, 0.2992, 0.7214], ["O", 0.3071, 0.9052, 0.908], ["O", 0.6234, 0.5035, 0.7602], ["O", 0.7014, 0.8295, 0.6013], ["La", 0.8131, 0.949, 0.7847], ["La", 0.9618, 0.2535, 0.929], ["Sr", 0.6717, 0.2371, 0.6281], ["La", 0.7087, 0.8176, 0.6985], ["O", 0.0359, 0.0586, 0.8521], ["O", 0.7819, 0.8571, 0.7451], ["La", 0.459, 0.5902, 0.8762], ["La", 0.1233, 0.2025, 0.6901], ["O", 0.0892, 0.8973, 0.7348], ["O", 0.2345, 0.4806, 0.9045], ["O", 0.4098, 0.4066, 0.8432], ["Sr", 0.6462, 0.293, 0.7598], ["O", 0.9137, 0.9926, 0.6785], ["O", 0.4828, 0.9687, 0.6071], ["O", 0.519, 0.489, 0.9613], ["Sr", 0.0793, 0.5298, 0.868], ["O", 0.2456, 0.5904, 0.7539], ["O", 0.2379, 0.3407, 0.7788], ["O", 0.9844, 0.7282, 0.6445], ["O", 0.6568, 0.774, 0.6526], ["O", 0.0534, 0.0529, 0.7915], ["O", 0.0183, 0.6693, 0.5877], ["Sr", 0.7797, 0.955, 0.8689], ["O", 0.8466, 0.097, 0.965], ["Sr", 0.4559, 0.1187, 0.9361], ["O", 0.8455, 0.7394, 0.7952], ["La", 0.7419, 0.5287, 0.9385], ["O", 0.7939, 0.6611, 0.7023], ["O", 0.9444, 0.8366, 0.9087], ["La", 0.0499, 0.8392, 0.6862], ["O", 0.2838, 0.7022, 0.6541], ["O", 0.5273, 0.9895, 0.9631], ["O", 0.7929, 0.4279, 0.8616], ["La", 0.8626, 0.9969, 0.6295], ["La", 0.2222, 0.1233, 0.7552], ["O", 0.6302, 0.0328, 0.8435], ["Sr", 0.2494, 0.8139, 0.7486], ["O", 0.1413, 0.8145, 0.9629], ["La", 0.0327, 0.9439, 0.9469], ["O", 0.8906, 0.3997, 0.6542], ["O", 0.7145, 0.4238, 0.6], ["O", 0.9657, 0.539, 0.9203], ["O", 0.69, 0.6997, 0.853], ["O", 0.4819, 0.6255, 0.7091], ["La", 0.5266, 0.2992, 0.8615], ["O", 0.2484, 0.8209, 0.7968], ["Sr", 0.2144, 0.9608, 0.6234], ["Sr", 0.3519, 0.338, 0.6306], ["O", 0.2324, 0.3947, 0.6654], ["O", 0.5137, 0.6627, 0.7934], ["O", 0.0727, 0.7619, 0.8614]]}, "structure_after_r2scan": {"lattice_angstrom": [[9.567, 5.524, 0.0], [-9.567, 5.524, 0.0], [0.0, 0.0, 49.693]], "sites_fractional": [["Ga", 0.0072, 0.5192, 0.5624], ["Ga", 0.1528, 0.819, 0.5612], ["Ga", 0.002, 0.0049, 0.5653], ["Ga", 0.1671, 0.3367, 0.5579], ["Ga", 0.3229, 0.6583, 0.564], ["Ga", 0.3396, 0.1695, 0.5667], ["Ga", 0.5023, 0.5039, 0.5672], ["Ga", 0.6736, 0.8325, 0.5652], ["Ga", 0.4952, 0.9941, 0.5693], ["Ga", 0.6699, 0.3481, 0.5648], ["Ga", 0.8492, 0.6629, 0.5631], ["Ga", 0.8277, 0.1683, 0.5686], ["N", 0.1722, 0.6693, 0.5475], ["N", 0.3275, 0.9934, 0.5538], ["N", 0.1706, 0.1703, 0.5519], ["N", 0.3362, 0.5006, 0.5508], ["N", 0.4996, 0.8284, 0.5537], ["N", 0.4991, 0.3374, 0.5519], ["N", 0.6756, 0.6645, 0.5529], ["N", 0.8355, 0.0075, 0.5525], ["N", 0.6606, 0.1685, 0.5545], ["N", 0.8365, 0.4974, 0.5484], ["N", 0.9988, 0.8407, 0.5501], ["N", 0.9983, 0.3395, 0.554], ["Ga", 0.1677, 0.667, 0.5101], ["Ga", 0.3337, 0.9994, 0.5136], ["Ga", 0.1676, 0.1651, 0.5123], ["Ga", 0.3361, 0.5019, 0.5117], ["Ga", 0.5001, 0.8335, 0.5138], ["Ga", 0.4999, 0.3344, 0.5131], ["Ga", 0.6678, 0.6661, 0.5133], ["Ga", 0.8335, 0.0012, 0.5133], ["Ga", 0.6651, 0.1667, 0.5143], ["Ga", 0.8327, 0.4993, 0.5107], ["Ga", 0.9992, 0.8343, 0.5115], ["Ga", 0.9969, 0.3334, 0.5126], ["N", 0.0, 0.5, 0.4995], ["N", 0.1667, 0.8333, 0.4995], ["N", 0.0, 0.0, 0.4995], ["N", 0.1667, 0.3333, 0.4995], ["N", 0.3333, 0.6667, 0.4995], ["N", 0.3333, 0.1667, 0.4995], ["N", 0.5, 0.5, 0.4995], ["N", 0.6667, 0.8333, 0.4995], ["N", 0.5, 0.0, 0.4995], ["N", 0.6667, 0.3333, 0.4995], ["N", 0.8333, 0.6667, 0.4995], ["N", 0.8333, 0.1667, 0.4995], ["Ga", 0.0, 0.5, 0.4601], ["Ga", 0.1667, 0.8333, 0.4601], ["Ga", 0.0, 0.0, 0.4601], ["Ga", 0.1667, 0.3333, 0.4601], ["Ga", 0.3333, 0.6667, 0.4601], ["Ga", 0.3333, 0.1667, 0.4601], ["Ga", 0.5, 0.5, 0.4601], ["Ga", 0.6667, 0.8333, 0.4601], ["Ga", 0.5, 0.0, 0.4601], ["Ga", 0.6667, 0.3333, 0.4601], ["Ga", 0.8333, 0.6667, 0.4601], ["Ga", 0.8333, 0.1667, 0.4601], ["N", 0.1667, 0.6667, 0.4472], ["N", 0.3333, 1.0, 0.4472], ["N", 0.1667, 0.1667, 0.4472], ["N", 0.3333, 0.5, 0.4472], ["N", 0.5, 0.8333, 0.4472], ["N", 0.5, 0.3333, 0.4472], ["N", 0.6667, 0.6667, 0.4472], ["N", 0.8333, 1.0, 0.4472], ["N", 0.6667, 0.1667, 0.4472], ["N", 0.8333, 0.5, 0.4472], ["N", 0.0, 0.8333, 0.4472], ["N", 1.0, 0.3333, 0.4472], ["Ga", 0.1667, 0.6667, 0.4078], ["Ga", 0.3333, 1.0, 0.4078], ["Ga", 0.1667, 0.1667, 0.4078], ["Ga", 0.3333, 0.5, 0.4078], ["Ga", 0.5, 0.8333, 0.4078], ["Ga", 0.5, 0.3333, 0.4078], ["Ga", 0.6667, 0.6667, 0.4078], ["Ga", 0.8333, 1.0, 0.4078], ["Ga", 0.6667, 0.1667, 0.4078], ["Ga", 0.8333, 0.5, 0.4078], ["Ga", 0.0, 0.8333, 0.4078], ["Ga", 1.0, 0.3333, 0.4078], ["N", 0.0, 0.5, 0.3949], ["N", 0.1667, 0.8333, 0.3949], ["N", 0.0, 0.0, 0.3949], ["N", 0.1667, 0.3333, 0.3949], ["N", 0.3333, 0.6667, 0.3949], ["N", 0.3333, 0.1667, 0.3949], ["N", 0.5, 0.5, 0.3949], ["N", 0.6667, 0.8333, 0.3949], ["N", 0.5, 0.0, 0.3949], ["N", 0.6667, 0.3333, 0.3949], ["N", 0.8333, 0.6667, 0.3949], ["N", 0.8333, 0.1667, 0.3949], ["Ga", 0.0, 0.5, 0.3556], ["Ga", 0.1667, 0.8333, 0.3556], ["Ga", 0.0, 0.0, 0.3556], ["Ga", 0.1667, 0.3333, 0.3556], ["Ga", 0.3333, 0.6667, 0.3556], ["Ga", 0.3333, 0.1667, 0.3556], ["Ga", 0.5, 0.5, 0.3556], ["Ga", 0.6667, 0.8333, 0.3556], ["Ga", 0.5, 0.0, 0.3556], ["Ga", 0.6667, 0.3333, 0.3556], ["Ga", 0.8333, 0.6667, 0.3556], ["Ga", 0.8333, 0.1667, 0.3556], ["N", 0.1667, 0.6667, 0.3427], ["N", 0.3333, 1.0, 0.3427], ["N", 0.1667, 0.1667, 0.3427], ["N", 0.3333, 0.5, 0.3427], ["N", 0.5, 0.8333, 0.3427], ["N", 0.5, 0.3333, 0.3427], ["N", 0.6667, 0.6667, 0.3427], ["N", 0.8333, 1.0, 0.3427], ["N", 0.6667, 0.1667, 0.3427], ["N", 0.8333, 0.5, 0.3427], ["N", 0.0, 0.8333, 0.3427], ["N", 1.0, 0.3333, 0.3427], ["H", 0.3333, 1.0, 0.3222], ["H", 0.1667, 0.1667, 0.3222], ["H", 0.3333, 0.5, 0.3222], ["H", 0.5, 0.8333, 0.3222], ["H", 0.6667, 0.6667, 0.3222], ["H", 0.6667, 0.1667, 0.3222], ["H", 0.8333, 0.5, 0.3222], ["H", 0.0, 0.8333, 0.3222], ["H", 1.0, 0.3333, 0.3222], ["Ga", 0.9995, 0.4996, 0.0056], ["Ga", 0.1701, 0.8288, 0.9985], ["Ga", 0.001, 0.0021, 0.0092], ["Ga", 0.1649, 0.3369, 0.998], ["Ga", 0.3401, 0.664, 0.997], ["Ga", 0.3299, 0.1625, 0.9978], ["Ga", 0.4988, 0.4937, 0.9976], ["Ga", 0.6653, 0.8269, 0.0076], ["Ga", 0.5032, 0.9987, 0.9981], ["Ga", 0.6633, 0.3287, 0.9962], ["Ga", 0.8347, 0.6775, 1.0], ["Ga", 0.8303, 0.1594, 0.9977], ["N", 0.1711, 0.6634, 0.0127], ["N", 0.3345, 0.9967, 0.0119], ["N", 0.1671, 0.1712, 0.0132], ["N", 0.335, 0.4979, 0.0122], ["N", 0.5009, 0.8326, 0.0134], ["N", 0.4983, 0.3274, 0.012], ["N", 0.6624, 0.6595, 0.0144], ["N", 0.831, 0.9963, 0.0151], ["N", 0.6694, 0.1672, 0.0118], ["N", 0.8323, 0.5044, 0.0111], ["N", 0.0058, 0.8357, 0.014], ["N", 0.9943, 0.3292, 0.0127], ["Ga", 0.1691, 0.6676, 0.0522], ["Ga", 0.3341, 0.0004, 0.0511], ["Ga", 0.1709, 0.171, 0.0527], ["Ga", 0.3344, 0.5004, 0.051], ["Ga", 0.4976, 0.8336, 0.0525], ["Ga", 0.5, 0.3325, 0.0509], ["Ga", 0.6649, 0.6631, 0.0531], ["Ga", 0.8321, 0.0011, 0.0543], ["Ga", 0.6666, 0.1672, 0.0509], ["Ga", 0.8308, 0.4992, 0.0517], ["Ga", 0.0013, 0.8313, 0.0532], ["Ga", 0.9995, 0.3313, 0.0522], ["N", 0.0, 0.5, 0.0651], ["N", 0.1667, 0.8333, 0.0651], ["N", 0.0, 0.0, 0.0651], ["N", 0.1667, 0.3333, 0.0651], ["N", 0.3333, 0.6667, 0.0651], ["N", 0.3333, 0.1667, 0.0651], ["N", 0.5, 0.5, 0.0651], ["N", 0.6667, 0.8333, 0.0651], ["N", 0.5, 0.0, 0.0651], ["N", 0.6667, 0.3333, 0.0651], ["N", 0.8333, 0.6667, 0.0651], ["N", 0.8333, 0.1667, 0.0651], ["Ga", 0.0, 0.5, 0.1045], ["Ga", 0.1667, 0.8333, 0.1045], ["Ga", 0.0, 0.0, 0.1045], ["Ga", 0.1667, 0.3333, 0.1045], ["Ga", 0.3333, 0.6667, 0.1045], ["Ga", 0.3333, 0.1667, 0.1045], ["Ga", 0.5, 0.5, 0.1045], ["Ga", 0.6667, 0.8333, 0.1045], ["Ga", 0.5, 0.0, 0.1045], ["Ga", 0.6667, 0.3333, 0.1045], ["Ga", 0.8333, 0.6667, 0.1045], ["Ga", 0.8333, 0.1667, 0.1045], ["N", 0.1667, 0.6667, 0.1174], ["N", 0.3333, 1.0, 0.1174], ["N", 0.1667, 0.1667, 0.1174], ["N", 0.3333, 0.5, 0.1174], ["N", 0.5, 0.8333, 0.1174], ["N", 0.5, 0.3333, 0.1174], ["N", 0.6667, 0.6667, 0.1174], ["N", 0.8333, 1.0, 0.1174], ["N", 0.6667, 0.1667, 0.1174], ["N", 0.8333, 0.5, 0.1174], ["N", 0.0, 0.8333, 0.1174], ["N", 1.0, 0.3333, 0.1174], ["Ga", 0.1667, 0.6667, 0.1568], ["Ga", 0.3333, 1.0, 0.1568], ["Ga", 0.1667, 0.1667, 0.1568], ["Ga", 0.3333, 0.5, 0.1568], ["Ga", 0.5, 0.8333, 0.1568], ["Ga", 0.5, 0.3333, 0.1568], ["Ga", 0.6667, 0.6667, 0.1568], ["Ga", 0.8333, 1.0, 0.1568], ["Ga", 0.6667, 0.1667, 0.1568], ["Ga", 0.8333, 0.5, 0.1568], ["Ga", 0.0, 0.8333, 0.1568], ["Ga", 1.0, 0.3333, 0.1568], ["N", 0.0, 0.5, 0.1697], ["N", 0.1667, 0.8333, 0.1697], ["N", 0.0, 0.0, 0.1697], ["N", 0.1667, 0.3333, 0.1697], ["N", 0.3333, 0.6667, 0.1697], ["N", 0.3333, 0.1667, 0.1697], ["N", 0.5, 0.5, 0.1697], ["N", 0.6667, 0.8333, 0.1697], ["N", 0.5, 0.0, 0.1697], ["N", 0.6667, 0.3333, 0.1697], ["N", 0.8333, 0.6667, 0.1697], ["N", 0.8333, 0.1667, 0.1697], ["Ga", 0.0, 0.5, 0.2091], ["Ga", 0.1667, 0.8333, 0.2091], ["Ga", 0.0, 0.0, 0.2091], ["Ga", 0.1667, 0.3333, 0.2091], ["Ga", 0.3333, 0.6667, 0.2091], ["Ga", 0.3333, 0.1667, 0.2091], ["Ga", 0.5, 0.5, 0.2091], ["Ga", 0.6667, 0.8333, 0.2091], ["Ga", 0.5, 0.0, 0.2091], ["Ga", 0.6667, 0.3333, 0.2091], ["Ga", 0.8333, 0.6667, 0.2091], ["Ga", 0.8333, 0.1667, 0.2091], ["N", 0.1667, 0.6667, 0.2219], ["N", 0.3333, 1.0, 0.2219], ["N", 0.1667, 0.1667, 0.2219], ["N", 0.3333, 0.5, 0.2219], ["N", 0.5, 0.8333, 0.2219], ["N", 0.5, 0.3333, 0.2219], ["N", 0.6667, 0.6667, 0.2219], ["N", 0.8333, 1.0, 0.2219], ["N", 0.6667, 0.1667, 0.2219], ["N", 0.8333, 0.5, 0.2219], ["N", 0.0, 0.8333, 0.2219], ["N", 1.0, 0.3333, 0.2219], ["H", 0.3333, 1.0, 0.2425], ["H", 0.1667, 0.1667, 0.2425], ["H", 0.3333, 0.5, 0.2425], ["H", 0.5, 0.8333, 0.2425], ["H", 0.6667, 0.6667, 0.2425], ["H", 0.6667, 0.1667, 0.2425], ["H", 0.8333, 0.5, 0.2425], ["H", 0.0, 0.8333, 0.2425], ["H", 1.0, 0.3333, 0.2425], ["La", 0.379, 0.9103, 0.868], ["O", 0.0256, 0.0121, 0.6016], ["Sr", 0.2522, 0.6361, 0.8078], ["La", 0.8069, 0.6769, 0.872], ["O", 0.6705, 0.3366, 0.9599], ["La", 0.3912, 0.5486, 0.7534], ["O", 0.3717, 0.2166, 0.8985], ["O", 0.3682, 0.6889, 0.9617], ["O", 0.5868, 0.5295, 0.9007], ["O", 0.5733, 0.3222, 0.8108], ["O", 0.3656, 0.0957, 0.7613], ["O", 0.2436, 0.6104, 0.5979], ["Sr", 0.053, 0.8844, 0.8161], ["O", 0.7685, 0.0929, 0.9089], ["La", 0.5031, 0.4341, 0.6976], ["O", 0.0045, 0.3631, 0.7117], ["O", 0.5435, 0.4145, 0.653], ["Sr", 0.7731, 0.294, 0.8237], ["O", 0.1483, 0.3518, 0.9626], ["O", 0.0644, 0.6738, 0.6963], ["O", 0.6198, 0.3313, 0.7108], ["La", 0.0459, 0.5925, 0.6323], ["O", 0.8233, 0.1687, 0.6054], ["O", 0.306, 0.0753, 0.8455], ["O", 0.7927, 0.186, 0.7795], ["O", 0.2911, 0.1428, 0.9622], ["La", 0.4475, 0.7496, 0.6238], ["La", 0.3191, 0.3505, 0.931], ["La", 0.137, 0.0244, 0.8813], ["O", 0.3591, 0.1762, 0.6027], ["La", 0.2251, 0.5857, 0.6937], ["Sr", 0.4271, 0.0558, 0.8057], ["La", 0.8501, 0.4539, 0.6985], ["O", 0.2869, 0.6851, 0.8556], ["O", 0.0898, 0.1361, 0.9201], ["La", 0.5929, 0.5716, 0.809], ["O", 0.8686, 0.493, 0.7501], ["La", 0.1347, 0.2688, 0.823], ["O", 0.1652, 0.0798, 0.6628], ["La", 0.9999, 0.386, 0.7584], ["O", 0.5109, 0.831, 0.8971], ["O", 0.4821, 0.533, 0.6028], ["La", 0.8266, 0.6925, 0.7499], ["O", 0.0351, 0.4076, 0.8271], ["La", 0.696, 0.6075, 0.6296], ["O", 0.8264, 0.7394, 0.9664], ["La", 0.2135, 0.6829, 0.9303], ["La", 0.6415, 0.9171, 0.9366], ["O", 0.2781, 0.3101, 0.7207], ["O", 0.2687, 0.9061, 0.908], ["O", 0.5904, 0.5171, 0.7599], ["O", 0.6912, 0.825, 0.6013], ["La", 0.7797, 0.9606, 0.7841], ["La", 0.9708, 0.2758, 0.9278], ["Sr", 0.6483, 0.2441, 0.6273], ["La", 0.6767, 0.8256, 0.6982], ["O", 0.9989, 0.0684, 0.8517], ["O", 0.749, 0.8679, 0.744], ["La", 0.4299, 0.6044, 0.8757], ["La", 0.0873, 0.2162, 0.6887], ["O", 0.0613, 0.9111, 0.7334], ["O", 0.2414, 0.4804, 0.9071], ["O", 0.3836, 0.4235, 0.8419], ["Sr", 0.6138, 0.3055, 0.7593], ["O", 0.878, 0.0044, 0.677], ["O", 0.481, 0.9686, 0.6059], ["O", 0.5193, 0.4939, 0.9616], ["Sr", 0.0327, 0.5473, 0.8676], ["O", 0.2154, 0.6067, 0.747], ["O", 0.2043, 0.3696, 0.7791], ["O", 0.9593, 0.747, 0.6422], ["O", 0.6294, 0.7626, 0.6524], ["O", 0.0251, 0.0711, 0.7904], ["O", 0.0104, 0.6714, 0.5872], ["Sr", 0.7419, 0.9813, 0.8657], ["O", 0.8413, 0.1073, 0.9639], ["Sr", 0.4527, 0.1183, 0.9336], ["O", 0.8166, 0.754, 0.7947], ["La", 0.7239, 0.5423, 0.9369], ["O", 0.7663, 0.6698, 0.7007], ["O", 0.9091, 0.814, 0.911], ["La", 0.0143, 0.8499, 0.6856], ["O", 0.2684, 0.7205, 0.6528], ["O", 0.5224, 0.9936, 0.9622], ["O", 0.7666, 0.4573, 0.8594], ["La", 0.8509, 0.9977, 0.6287], ["La", 0.1917, 0.1373, 0.7546], ["O", 0.594, 0.0611, 0.8435], ["Sr", 0.2219, 0.8309, 0.7485], ["O", 0.1333, 0.7952, 0.9632], ["La", 0.0384, 0.935, 0.9454], ["O", 0.8577, 0.4155, 0.6524], ["O", 0.7078, 0.4353, 0.5981], ["O", 0.9887, 0.5046, 0.9197], ["O", 0.6534, 0.727, 0.8505], ["O", 0.4518, 0.6348, 0.7078], ["La", 0.4999, 0.3088, 0.8588], ["O", 0.2201, 0.8272, 0.7962], ["Sr", 0.1957, 0.9656, 0.6245], ["Sr", 0.3222, 0.3318, 0.6303], ["O", 0.209, 0.4069, 0.6641], ["O", 0.4871, 0.6876, 0.7919], ["O", 0.0397, 0.7802, 0.8597]]}, "definitions": "The barrier for holes is the channel's valence edge less the insulator's, and that for electrons is the insulator's conduction edge less the channel's. By our own rule, the glass's valence edge passes over one filled level for every 20 anions, which in oxides usually puts it 0.2 to 0.7 eV under the highest, and with nitrogen can put it further. Its conduction edge passes over up to as many empty levels that are spread over fewer than ten atoms.", "notes_on_the_results": {"caveats": ["Half or more of this design's stacks partly crystallised, so its mean barriers aren't those of a wholly amorphous insulator."]}, "run_times": ["r²SCAN and HSE06 on the channel's crystal (4 atoms): 11 s on 16 vCPUs (Intel Xeon).", "melt, quench and vibrations of the glass with PET-MAD, 6 runs (94 atoms): 1,243 to 1,308 s each on 4 vCPUs (AMD EPYC).", "r²SCAN relaxation of the glass in the DFT code, 6 runs (94 atoms): 327 to 1,416 s each on 16 vCPUs (Intel Xeon).", "levels of the glass in the DFT code, once with HSE06 and twice with dielectric-dependent PBE0, 6 runs (94 atoms): 475 to 871 s each on 16 vCPUs (Intel Xeon).", "melt and quench of the insulator on the channel with PET-MAD, 10 runs (271 atoms): 1,088 to 3,367 s each on 16 vCPUs (AMD EPYC).", "r²SCAN relaxation of the stack in the DFT code, 10 runs (361 atoms): 724 to 1,873 s each on 16 vCPUs (Intel Xeon)."]}